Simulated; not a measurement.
{"formula": "MnAu6Al2", "space_group": "C2/m", "property": "Mössbauer parameters", "of": {"nucleus": "197Au"}, "method": {"name": "r²SCAN", "program": "dft", "known_error": "Those of linear gold(I) were 11 to 38% too small, and those of square-planar gold(III) up to 1.9 mm/s off, most of all where the measured one is near zero. These runs use the DFT code's usual PAW data, as the ground state did."}, "notes": ["The hyperfine field rests on the calculated magnetic order, leaves out its orbital and dipolar parts, which can be as large, and isn't given as a value. It has hardly been tested at this nucleus, and may be several times off.", "Spin–orbit coupling is left out, which can move the gradients at and beside Au. In our tests it moved some heavy elements' by next to nothing, and Bi's in Bi₂Se₃ by over half.", "The gradients are those of the magnetic state, whose order, uneven filling of the orbitals or slight distortion can give a site a gradient or an asymmetry that the structure's symmetry forbids.", "The line was fitted to shifts from −1.47 to +2.45 mm/s, so one outside that range may be further off.", "The remaining notes are on the crystal's structure and ground state.", "r²SCAN can give a metal moments that are too large, or that the real one lacks, and can choose the wrong order."], "values": {"sites": {"Au1": {"isomer_shift_mm_per_s": null, "quadrupole_splitting_mm_per_s": -1.48, "Vzz_1e21_V_per_m2": -13.9, "asymmetry": 0.18, "Vzz_axis": "towards a neighbouring Au", "contact_hyperfine_field_T": null}, "Au2": {"isomer_shift_mm_per_s": null, "quadrupole_splitting_mm_per_s": -1.29, "Vzz_1e21_V_per_m2": -11.7, "asymmetry": 0.45, "Vzz_axis": "at 41° to its shortest bond (to Mn)", "contact_hyperfine_field_T": null}, "Au3": {"isomer_shift_mm_per_s": null, "quadrupole_splitting_mm_per_s": -1.21, "Vzz_1e21_V_per_m2": -10.8, "asymmetry": 0.59, "Vzz_axis": "at 46° to its shortest bond (to Al)", "contact_hyperfine_field_T": null}}}, "structure": {"cell": {"a": 8.982, "b": 4.721, "c": 8.316, "beta": 122.32}, "sites": [["Mn", "2a", 0, 0, 0], ["Au", "4i", 0.0354, 0, 0.3552], ["Au", "4i", 0.331, 0, 0.3244], ["Au", "4i", 0.3255, 0, 0.9709], ["Al", "4i", 0.3556, 0, 0.6781]], "relaxed_in": "r²SCAN", "starting_structure": "a calculated one from the Open Quantum Materials Database"}, "ground_state": {"method": "r²SCAN", "program": "dft", "energy_above_hull_meV_per_atom": 4, "magnetic_order": "antiferromagnetic"}, "notes_on_the_results": {"notes": ["The parameters are for atoms at rest. Velocities are for the γ ray of 77.3 keV. The splitting has the sign of eQVzz, for the ground level's tabulated quadrupole moment Q of +547 mb (Stone, IAEA, INDC(NDS)-0833, 2021). A site's number counts its element's sites in the structure's order.", "At Au1 the isomer shift comes out as +2.69 mm/s.", "At Au1 the calculation gives a contact hyperfine field of size 14.5 T.", "At Au2 the isomer shift comes out as +0.92 mm/s.", "At Au2 the calculation gives a contact hyperfine field of size 18.1 T.", "At Au3 the isomer shift comes out as +1.95 mm/s.", "At Au3 the calculation gives a contact hyperfine field of size 83.4 T.", "By Löwdin's projections in the DFT code, Au1's d orbitals hold 9.66 electrons, and dxy + dx²−y² − (dxz + dyz)/2 − dz² is 0.00, with z along the axis of Vzz; Au2's d orbitals hold 9.68 electrons, and dxy + dx²−y² − (dxz + dyz)/2 − dz² is +0.03, with z along the axis of Vzz; Au3's d orbitals hold 9.69 electrons, and dxy + dx²−y² − (dxz + dyz)/2 − dz² is +0.01, with z along the axis of Vzz. These counts move charge from anions to cations, so they compare only between sites with like neighbours, and to about 0.03 electron. A positive imbalance makes Vzz more positive, but uneven p orbitals, which aren't counted, often outweigh it.", "The isomer shift is against a source in Pt, from the density at the nucleus by a straight line that is fitted to the measured shifts of 12 sites. It misses those by nearly a fifth of their range, so the shift isn't given as a value."]}, "run_times": {"this_property": ["r²SCAN single point with electric field gradients (18 atoms, 720 k-points, spin-polarised): 4.2 min on 16 vCPUs (Intel Xeon).", "r²SCAN single point with electric field gradients on a coarser k-mesh as a check (18 atoms, 324 k-points, spin-polarised): 76 s on 16 vCPUs (Intel Xeon).", "r²SCAN single point (18 atoms, 324 k-points, spin-polarised): 71 s on 16 vCPUs (AMD EPYC).", "Together these used 1.8 vCPU-hours."]}}